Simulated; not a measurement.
{"formula": "Cd4Te3Se", "space_group": "R3m", "property": "point defect", "of": {"defect": "Cd vacancy", "site": ["Cd", "3a", 0, 0, 0.4948]}, "method": {"name": "HSE06 supercell at one k-point, with the atoms held where r²SCAN+rVV10 left them after a search in PBEsol, and corrected for its size", "program": "VASP 6.6.1, with our DFT code for the band gap and the permittivities, and pydefect 0.10.1 for the correction", "known_error": "This sort of defect wasn't checked systematically, but donors' levels deeper than 0.1 eV were 0.3 eV from measured ones on average, and anion vacancies' 0.5 eV."}, "notes": ["Charges from +4 to −2 were calculated, in a supercell of 56 atoms whose images lie 12.0 Å apart. There, at one mean-value k-point, away from Γ, VASP relaxed 29 defect structures with PBEsol, and then, with r²SCAN+rVV10, the best at each charge that the defect held. A relaxation stops, often at its first step in the second functional, once it is predicted to gain under 4 meV more in the first or 8 meV in the second, and that gain is counted. One that runs out of steps may have up to 50 meV left. The size correction (after Kumagai and Oba) uses a static permittivity of 10.5 to 10.6 by axis. Of three sites it is on the one that is lowest at a charge of −2, by 0.08 and 0.12 eV in PBEsol. Its other charges were started only there, and on another site its levels may differ. Of the four sites that Cd has, only three were calculated.", "The remaining notes are on the crystal's structure and ground state.", "Without spin–orbit coupling, a narrow gap in r²SCAN+rVV10 of a compound of Sb, Te, Hg or Tl can be too wide as well as too narrow.", "With spin–orbit coupling a gap in r²SCAN+rVV10 is usually too narrow, so it needn't be nearer the real one than the gap without."], "caution": "Some of these results are doubtful; see the notes after them.", "values": {"host_band_gap_eV": 1.19, "stable_charges": [2, 0, -1, -2], "transition_levels": [{"charges": "+2/0", "above_valence_band_eV": 0.09, "below_conduction_band_eV": 1.1}, {"charges": "0/-1", "above_valence_band_eV": null, "below_conduction_band_eV": null}, {"charges": "-1/-2", "above_valence_band_eV": null, "below_conduction_band_eV": null}]}, "structure": {"cell": {"a": 4.536, "c": 44.43}, "sites": [["Cd", "3a", 0, 0, 0], ["Cd", "3a", 0, 0, 0.2473], ["Cd", "3a", 0, 0, 0.4948], ["Cd", "3a", 0, 0, 0.7424], ["Te", "3a", 0, 0, 0.184], ["Te", "3a", 0, 0, 0.4315], ["Te", "3a", 0, 0, 0.9364], ["Se", "3a", 0, 0, 0.6829]], "relaxed_in": "r²SCAN+rVV10", "starting_structure": "a calculated one from the Alexandria database"}, "ground_state": {"method": "r²SCAN+rVV10", "program": "our DFT code", "energy_above_hull_meV_per_atom": 14, "magnetic_order": "none"}, "notes_on_the_results": {"notes": ["VASP then ran HSE06 on six of the defect's structures and on the perfect cell, with the atoms held. Those are the states that were stable in r²SCAN or might become so, and the hybrid hasn't tested any other charge. The valence-band top is the perfect cell's highest level, moved by r²SCAN's step from its k-point to the true top, and the gap of 1.2 eV is HSE06's by our DFT code. These values leave out spin–orbit coupling, which narrows the ground state's gap by 0.26 eV.", "A carrier that is widely spread in r²SCAN isn't shown to be localised in the hybrid. In so small a cell its exchange with itself and the size correction then make its level too deep, so that isn't settled. In our tests such acceptors came out 0.15 to 0.35 eV deeper than measured.", "A hybrid can put a charge's structures and spins in another order than r²SCAN+rVV10 does, and tends to favour bonds between anions. So any other one that r²SCAN+rVV10 had relaxed was to be repeated too, if by r²SCAN+rVV10's differences of energy it would come within 0.2 eV of being stable in HSE06, within 0.5 eV at a charge that HSE06 hadn't yet run, or within 0.8 eV where it has more such bonds than r²SCAN+rVV10's choice. That added one run, at a charge of +2. For the charge of +2, a state with one more such bond lies 0.04 eV below the first one that HSE06 ran, and takes its place. r²SCAN+rVV10 had put it 0.08 eV above its own choice.", "As the Fermi level rises through the gap, the defect's charge goes from +2 to 0, then −1, then −2. (+2/0) lies 0.09 eV above the valence-band top and 1.10 eV below the conduction-band bottom. It takes more than one electron at once (negative U), and there the charge +1 lies 0.33 eV higher. (0/−1) isn't settled, and came out 0.45 eV above the valence-band top and 0.74 eV below the conduction-band bottom. (−1/−2) isn't settled, and came out 0.62 eV above the valence-band top and 0.57 eV below the conduction-band bottom.", "Counting from the valence-band top, the study from r²SCAN+rVV10's energies, in the same gap, has (0/−1) at 0.31 eV; (−1/−2) at 0.47 eV.", "At a charge of −2, its 4 nearest Te (at first 2.81 Å away) move about 0.35 Å inwards. At a charge of −1, with one unpaired electron and 44% of the atoms' spin on two Te, its 4 nearest Te (at first 2.81 Å away) move about 0.35 Å inwards. At a charge of 0, its 4 nearest Te (at first 2.81 Å away) move by 0.3 to 0.8 Å inwards, and two Te have formed a bond of 2.85 Å. At a charge of +2, one Te atom nearby moves 3.5 Å, into the empty site, and then has 3 Te at 2.92 Å.", "At a charge of 0 or above, the vacancy's holes can bond the anions around it in many ways. So further starting structures brought those anions together, or moved one towards the empty site. The most promising new structures, if any, were also relaxed in r²SCAN+rVV10, and count where it finds them clearly lower. A still lower one isn't ruled out. That near the valence-band top, and at so high a charge, (+2/0) may not lie in the gap at all, given the error of the correction for the cell's size.", "At a charge of +2 it has in effect become Te on Cd's site beside a vacancy of Te. No barrier to that change was calculated, so a plain vacancy may persist, with other levels. Only the nearest neighbours are listed, so longer bonds may be left out.", "The remaining notes are on the crystal's structure and ground state.", "Another structure of this formula, one from the Materials Project in space group Pmm2, lies 6 meV per atom below the crystal."]}, "run_times": {"this_property": ["Our DFT code, r²SCAN single point, 2 runs (8 atoms): 11 s (49 k-points) and 16 s (128 k-points) on 4 vCPUs (AMD EPYC).", "Our DFT code, r²SCAN single point with band energies, 3 runs (8 atoms, 100 k-points): from 12 s (bands at 3 k-points) to 24 s (bands at 59 k-points) on 4 vCPUs, summing to 59 s.", "Our DFT code, HSE06 single point (8 atoms, 100 k-points): 95 s on 16 vCPUs (AMD EPYC).", "Our DFT code, r²SCAN DFPT Γ-point phonons, permittivity and Born charges with their ground state (8 atoms, 100 k-points, 675-point k-mesh for the density and further k-points of its own for the field's response): 1.9 min on 16 vCPUs (AMD EPYC).", "pydefect, finite-size charge corrections, 35 runs: 2 to 3 s each on 4 vCPUs (AMD EPYC), summing to 79 s.", "Its runs, timed or not, include those on the perfect crystal, and the semilocal search for the defect's structures."]}}